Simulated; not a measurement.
{"formula": "C15H15ClO6", "space_group": "P2_1", "property": "orbital make-up of the electronic states", "method": {"name": "r²SCAN+rVV10, with Löwdin's projections of the states", "program": "our DFT code", "known_error": "In our tests on 61 crystals, our DFT code and VASP agreed within 0.05 eV on a centre and 1 point on a share nine times in ten, but another choice of orbitals often changes a share by 10 to 60% of itself, and typically moves a centre by 0.1 eV, or by 0.3 for an early metal's d and 0.7 for a metal's p."}, "notes": ["Our DFT code projects the states on free atoms' orbitals, made orthogonal by Löwdin's method, and our own script averages over energy, so counts and shares are approximate.", "A shell's centre is the mean energy of the middle 80% of its filled states, over all its element's atoms, and its marks are the means around their 10% and 90% points. Its count includes its share of the bonds, so a formally empty shell has one too.", "What a shell has below the lowest energy that is counted, as in the 2s bands of N, O and F, is left out, so its count can be short.", "Energies are from the valence-band top, and states are counted down to −12 eV. A shell may have gaps between its marks, so its centre is a mean and needn't be a level. Weight in a distant band can pull a mark far out, and the centre too.", "The shares of the highest filled and the lowest empty state are means over any states that are degenerate with them. Those within 0.3 eV can differ, since a flatter band nearby can outweigh that state.", "The rest of the states lies in shells that aren't named, such as most elements' outer s, or in no orbital, as between the atoms.", "The remaining notes are on the crystal's structure and ground state.", "In a crystal of molecules, the gap in r²SCAN+rVV10 was typically 35 to 45% narrower than by G₀W₀ in our tests."], "values": {"filled_shells": {"C 2p": {"electrons_per_atom": 2.6, "centre_eV": -4.84, "lower_mark_eV": -9.0, "upper_mark_eV": -1.3}, "H 1s": {"electrons_per_atom": 0.7, "centre_eV": -4.96, "lower_mark_eV": -9.4, "upper_mark_eV": -2.3}, "O 2p": {"electrons_per_atom": 4.4, "centre_eV": -3.81, "lower_mark_eV": -7.8, "upper_mark_eV": -1.0}, "Cl 3p": {"electrons_per_atom": 5.1, "centre_eV": -2.78, "lower_mark_eV": -6.1, "upper_mark_eV": -0.9}}, "shares_within_0.3_eV_of_the_valence_band_top_percent": {"C 2p": 73, "Cl 3p": 21, "O 2p": 2, "H 1s": 2, "the rest": 1}, "shares_within_0.3_eV_of_the_conduction_band_bottom_percent": {"C 2p": 70, "O 2p": 17, "H 1s": 3, "Cl 3p": 1, "the rest": 8}, "shares_of_the_highest_filled_state_percent": {"C 2p": 74, "Cl 3p": 19, "O 2p": 4, "H 1s": 2, "the rest": 1}, "shares_of_the_lowest_empty_state_percent": {"C 2p": 64, "O 2p": 24, "H 1s": 3, "the rest": 9}}, "structure": {"cell": {"a": 9.197, "b": 8.451, "c": 9.262, "beta": 93.48}, "sites": [["C", "2a", 0.0247, 0, 0.2482], ["C", "2a", 0.0357, 0.1599, 0.9863], ["C", "2a", 0.0932, 0.6591, 0.9426], ["C", "2a", 0.0955, 0.5822, 0.8108], ["C", "2a", 0.1252, 0.4219, 0.3464], ["C", "2a", 0.1518, 0.0006, 0.1749], ["C", "2a", 0.1599, 0.0838, 0.0452], ["C", "2a", 0.2669, 0.1158, 0.698], ["C", "2a", 0.2883, 0.4152, 0.3746], ["C", "2a", 0.3044, 0.0929, 0.9772], ["C", "2a", 0.3105, 0.1935, 0.8406], ["C", "2a", 0.3334, 0.9245, 0.5307], ["C", "2a", 0.3689, 0.3161, 0.1549], ["C", "2a", 0.4258, 0.1728, 0.0764], ["C", "2a", 0.4681, 0.2478, 0.8451], ["H", "2a", 0.018, 0.9376, 0.3498], ["H", "2a", 0.0367, 0.2212, 0.8836], ["H", "2a", 0.0752, 0.3124, 0.3812], ["H", "2a", 0.0817, 0.5201, 0.4072], ["H", "2a", 0.0957, 0.4418, 0.2319], ["H", "2a", 0.1903, 0.7162, 0.9893], ["H", "2a", 0.2232, 0.8777, 0.514], ["H", "2a", 0.2465, 0.9366, 0.2194], ["H", "2a", 0.2453, 0.3008, 0.8487], ["H", "2a", 0.3188, 0.3858, 0.4866], ["H", "2a", 0.3412, 0.5249, 0.3444], ["H", "2a", 0.3526, 0.0143, 0.4496], ["H", "2a", 0.344, 0.9738, 0.9548], ["H", "2a", 0.413, 0.8301, 0.5275], ["H", "2a", 0.481, 0.0897, 0.1506], ["O", "2a", 0.169, 0.1613, 0.6153], ["O", "2a", 0.3432, 0.4402, 0.0935], ["O", "2a", 0.3537, -0.0066, 0.6731], ["O", "2a", 0.3511, 0.2863, 0.2932], ["O", "2a", 0.4665, 0.8016, 0.2522], ["O", "2a", 0.4704, 0.7309, 0.0203], ["Cl", "2a", 0.2526, 0.5897, 0.7152]], "relaxed_in": "r²SCAN+rVV10", "starting_structure": "a measured one from the Crystallography Open Database"}, "ground_state": {"method": "r²SCAN+rVV10", "program": "our DFT code", "energy_above_hull_meV_per_atom": 226, "magnetic_order": "none"}, "run_times": {"this_property": ["Our DFT code, r²SCAN+rVV10 single point with density of states (74 atoms, 3×3×3 k-mesh, 252-point k-mesh for the density of states): 6.4 min on 16 vCPUs (Intel Xeon)."]}}